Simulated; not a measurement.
{"material": "amorphous HfO₂", "defect": "Cr in place of Hf", "method": "These results are calculated by density functional theory, in the hybrid HSE06 unless a key names another functional. The film is modelled by 6 periodic cells, with no surface, which were chosen from 12 for a low energy and a wide gap. First the learned potential PET-MAD-S 1.6 quenched them from the melt at about 70 K/ps, with springs to keep hot anions from pairing. r²SCAN then aged each by keeping whichever of over 100 local disturbances lowered it, and r²SCAN+rVV10 relaxed it to zero stress. Plain r²SCAN then relaxed its atoms once more. Each site is a random Hf atom of a cell. The film only relaxes about the defect, and isn't melted or annealed with it, so an impurity that was there during growth may be bonded otherwise. Our plane-wave PAW DFT code relaxed each charge at fixed volume and spin, first in r²SCAN (500 eV) from distorted starts and from the neighbouring charges' structures, and then in HSE06 (450 eV) from the best of those, at Γ. Spin–orbit coupling and zero-point motion are left out. Charged cells have Kumagai and Oba's correction, and vertical levels that of Gake et al., both in our own code, with the film's dielectric constants from perturbation theory in r²SCAN, at Γ in one to three of its cells.", "known_error": "In our tests, mostly on vacancies, H and main-group guests in oxides and nitrides, a site's thermodynamic level in HSE06 moved by 0.05 eV in VASP at the same structures (root mean square), by 0.2 in a cell four times as large, and by 0.2 with 60% more starts, which moved a mean of six sites by 0.1. Most hardly moved, and a few by 1 eV or more. Those starts moved HSE06's vertical levels by 0.4 eV, and formation energies in both HSE06 and r²SCAN by 0.2, apart from two sites in Si₃N₄. Where we compared them, HSE06's gaps of such cells lay from about 1.5 eV under measured ones (SiO₂ and AlN) to about 1 over (Nb₂O₅), so whether a level near an edge is in a real film's gap isn't settled.", "check_against_measurements": "In HSE06, eleven vertical levels in amorphous oxides were 0.9 eV from measured absorption, photoemission and detrapping energies (root mean square), which misses our bar of 0.6, though an absorption also has the attraction that these leave out. The error in a change was 1.2 eV, against 2.1 for predicting none. HSE06's thermodynamic levels in two silicate glasses failed against redox potentials in melts: under 80% of pairs were in order, and changes were worse than predicting none. A melt compensates each charge and these cells don't, and the errors follow the defect's charge, by about 1 eV for each unit.", "definitions": "A level is the Fermi level at which two relaxed charges are equal in energy, whatever barrier lies between them. A vertical level keeps the atoms of its first charge, and has no attraction between electron and hole. Each method's edges are its own highest filled and lowest empty levels of the same cell with nothing added. They can be tail states, and they and the film's own traps can lie on the miscoordinated atoms that a fast quench leaves. U is the level at which a charge gains an electron less that at which it loses one. It is given only at sites where every carrier is on or beside the defect, and the spin on the Cr changes in both steps with no bond between anions made or broken, so its mean needn't be the difference of the mean levels. A carrier counts as spread if under about half of it lies in a sphere of 15 atoms' volume. So small a cell can't hold a shallow, hydrogen-like state. A state with no unpaired electron is spin-restricted. Each method has its own state of each charge, which is the lowest that it found, except that one with a spread carrier has to be 0.7 eV lower to count, and one with a carrier trapped elsewhere 0.5 eV. Charges that weren't tried can be lower, as the film itself can trap further carriers. A bond is any contact within 0.45 Å of the covalent radii's sum that no third atom bridges at over 80°. Formation energies have the Fermi level at the method's own valence edge, and exchange atoms with bcc Cr and hcp Hf. They leave out what the glass itself gained, where undoing the defect shows a gain. If the Cr held all the change, its formal valence would be the charge plus 4. An atom's spin or share is that in its Voronoi cell.", "charges_tried": ["+2", "+1", "0", "−1", "−2"], "site": "5 of 6", "place_angstrom": [3.06, 3.45, 5.33], "bonds_of_the_Hf_that_was_there_in_r2scan": "O at 1.96, O at 2.06, O at 2.07, O at 2.17, O at 2.19, O at 2.21 Å", "the_host_cells_atoms_by_number_of_bonds_in_r2scan": {"Hf": {"5": 1, "6": 17, "7": 16, "8": 1, "9": 1}, "O": {"2": 2, "3": 48, "4": 22}}, "structure_before_relaxing_made_from_the_r2scan_host": {"lattice_angstrom": [[11.121, 0.202, -0.323], [0.203, 11.042, -0.149], [-0.323, -0.149, 10.817]], "positions_angstrom": {"Hf1": [4.98, 5.27, 3.17], "Hf2": [10.66, 5.91, 9.07], "Hf3": [10.78, 9.32, 4.62], "Hf4": [8.72, 0.39, 9.89], "Hf5": [2.32, 7.56, 9.04], "Hf6": [1.1, 0.61, 3.82], "Hf7": [5.89, 2.84, 9.09], "Hf8": [9.4, 3.11, 7.99], "Hf9": [2.0, 3.44, 8.98], "Hf10": [10.93, 4.09, 4.29], "Hf11": [3.6, 10.79, 1.56], "Hf12": [7.27, 9.58, 3.83], "Hf13": [7.41, 6.51, 8.43], "Hf14": [3.95, 2.83, 0.96], "Hf15": [5.07, 8.08, 0.46], "Hf16": [4.77, 7.04, 6.09], "Hf17": [9.9, 5.91, 1.85], "Hf18": [1.32, 6.04, 6.31], "Hf19": [1.15, 1.34, 0.29], "Hf20": [9.69, 2.65, 1.61], "Hf21": [2.74, 8.35, 3.7], "Hf22": [10.43, 8.99, 8.41], "Hf23": [6.66, 0.23, 1.15], "Hf24": [2.11, 5.66, 0.87], "Hf25": [8.87, 1.4, 5.24], "Hf26": [3.83, 10.67, 5.91], "Hf27": [0.79, 0.04, 7.75], "Hf28": [7.2, 9.42, 6.94], "Hf29": [5.41, 1.33, 4.02], "Hf30": [8.52, 8.48, 0.38], "Hf31": [6.93, 5.32, 0.62], "Hf32": [4.43, 10.72, 9.2], "Hf33": [6.43, 3.91, 5.71], "Hf34": [0.59, 8.79, 1.26], "Hf35": [8.18, 6.65, 5.09], "O36": [8.67, 4.35, 1.07], "O37": [10.14, 7.97, 1.64], "O38": [5.57, 1.1, 10.1], "O39": [9.6, 5.77, 3.84], "O40": [1.12, 7.64, 5.08], "O41": [0.56, 7.69, 10.29], "O42": [5.56, 6.47, 1.66], "O43": [5.19, 10.17, 0.38], "O44": [9.01, 8.42, 4.2], "O45": [1.25, 2.38, 4.8], "O46": [3.94, 3.25, 9.78], "O47": [5.96, 7.8, 7.59], "O48": [0.91, 9.47, 3.23], "O49": [6.46, 4.76, 9.46], "O50": [1.7, 5.43, 9.55], "O51": [2.92, 0.15, 7.9], "O52": [0.31, 6.98, 7.92], "O53": [10.58, -0.02, 9.11], "O54": [3.12, 10.57, 3.61], "O55": [3.07, 6.75, 7.3], "O56": [9.07, 7.45, 9.44], "O57": [3.5, 6.95, 0.02], "O58": [9.49, 2.67, 3.74], "O59": [3.82, 1.52, 5.39], "O60": [0.0, 3.83, 8.78], "O61": [4.81, 3.33, 3.99], "O62": [5.56, 10.47, 4.6], "O63": [1.73, 7.18, 2.15], "O64": [0.06, 5.55, 0.54], "O65": [4.97, 1.23, 2.02], "O66": [7.13, 9.21, 1.81], "O67": [4.55, 5.03, 5.66], "O68": [10.21, 1.58, 6.78], "O69": [8.44, 3.38, 6.28], "O70": [6.57, 8.01, 5.03], "O71": [6.51, 7.24, 10.26], "O72": [10.36, 2.31, -0.39], "O73": [5.53, 10.49, 7.42], "O74": [10.8, 5.14, 6.0], "O75": [7.87, 2.03, 8.84], "O76": [2.0, 3.34, 0.27], "O77": [7.16, 0.42, 3.14], "O78": [8.53, 7.67, 6.91], "O79": [7.39, 10.06, 10.35], "O80": [1.75, 4.89, 4.66], "O81": [3.7, 8.69, 5.56], "O82": [8.36, -1.0, 8.35], "O83": [6.99, 5.67, 6.59], "O84": [2.42, 1.56, 2.18], "O85": [3.38, 4.58, 2.01], "O86": [4.05, 6.82, 4.01], "O87": [1.18, 1.61, 9.02], "O88": [6.84, 5.29, 4.09], "O89": [5.77, 3.83, 1.31], "O90": [3.92, 8.78, 2.04], "O91": [2.39, 3.99, 7.09], "O92": [8.87, 5.04, 8.53], "O93": [8.27, 1.39, 0.86], "O94": [10.12, 9.84, -0.04], "O95": [8.08, 10.58, 5.48], "O96": [11.11, 1.24, 1.8], "O97": [1.44, 9.28, 8.47], "O98": [1.82, 10.35, 0.72], "O99": [5.49, 3.0, 7.24], "O100": [10.67, 9.74, 6.53], "O101": [1.69, 10.79, 5.66], "O102": [6.91, 2.06, 5.01], "O103": [10.45, 11.26, 4.11], "O104": [3.31, 0.96, -0.1], "O105": [8.13, 6.72, 1.45], "O106": [3.96, 8.71, 9.39], "O107": [11.02, 4.19, 2.27], "Cr108": [3.06, 3.45, 5.33]}}, "gap_in_hse06_ev": 5.72, "gap_in_r2scan_ev": 4.56, "levels": [{"charges": "+2/+1", "above_valence_edge_in_hse06_ev": 0.79, "below_conduction_edge_in_hse06_ev": 4.93, "above_valence_edge_in_r2scan_ev": 0.56}, {"charges": "+1/0", "above_valence_edge_in_hse06_ev": 2.04, "below_conduction_edge_in_hse06_ev": 3.68, "above_valence_edge_in_r2scan_ev": 1.67}, {"charges": "0/−1", "above_valence_edge_in_hse06_ev": 1.92, "below_conduction_edge_in_hse06_ev": 3.79, "above_valence_edge_in_r2scan_ev": 1.45}, {"charges": "−1/−2", "above_valence_edge_in_hse06_ev": 3.67, "below_conduction_edge_in_hse06_ev": 2.05, "above_valence_edge_in_r2scan_ev": 3.22}, {"charges": "+1/−1", "above_valence_edge_in_hse06_ev": 1.98, "below_conduction_edge_in_hse06_ev": 3.74, "above_valence_edge_in_r2scan_ev": 1.56}], "vertical_levels": [{"from_charge": "+2", "to_charge": "+1", "above_valence_edge_in_hse06_ev": 2.08, "below_conduction_edge_in_hse06_ev": 3.63}, {"from_charge": "+1", "to_charge": "0", "above_valence_edge_in_hse06_ev": 3.23, "below_conduction_edge_in_hse06_ev": 2.48}, {"from_charge": "0", "to_charge": "+1", "above_valence_edge_in_hse06_ev": 0.85, "below_conduction_edge_in_hse06_ev": 4.86}, {"from_charge": "0", "to_charge": "−1", "above_valence_edge_in_hse06_ev": 5.05, "below_conduction_edge_in_hse06_ev": 0.66}, {"from_charge": "−1", "to_charge": "0", "above_valence_edge_in_hse06_ev": 0.28, "below_conduction_edge_in_hse06_ev": 5.44}, {"from_charge": "−1", "to_charge": "−2", "above_valence_edge_in_hse06_ev": 5.6, "below_conduction_edge_in_hse06_ev": 0.12}, {"from_charge": "−2", "to_charge": "−1", "above_valence_edge_in_hse06_ev": 2.12, "below_conduction_edge_in_hse06_ev": 3.59}], "u_by_charge_in_hse06_ev": {"+1": 1.25, "0": -0.11, "−1": 1.75}, "states_in_hse06": [{"charge": "+2", "unpaired_electrons": 0, "lowest_of_the_charges_tried_at_fermi_levels": "below 0.79 eV", "formation_energy_in_r2scan_ev": 3.18, "correction_included_in_hse06_ev": -0.03, "bonds_of_the_added_Cr": "O at 1.55, O at 1.62, O at 1.70, O at 1.73, O at 2.35 Å", "other_minima": [{"uncorrected_energy_over_this_in_hse06_ev": 0.03, "unpaired_electrons": 2, "carriers": "some trapped elsewhere in the film"}, {"uncorrected_energy_over_this_in_hse06_ev": 0.31, "unpaired_electrons": 0}], "unpaired_electrons_tried_in_either_method": [0, 2], "starts": {"HSE06": 3, "r²SCAN": 14}, "largest_force_ev_per_angstrom": 0.021, "relaxed_positions_of_atoms_that_moved_over_0.15_angstrom": {"Hf1": [4.94, 5.36, 3.45], "Hf3": [10.6, 9.31, 4.35], "Hf7": [6.03, 2.92, 9.24], "Hf8": [9.63, 2.96, 8.16], "Hf10": [10.42, 4.02, 4.54], "Hf12": [7.08, 9.65, 3.82], "Hf14": [4.11, 2.82, 0.79], "Hf16": [4.69, 7.2, 6.19], "Hf18": [1.26, 6.46, 6.31], "Hf22": [10.28, 8.86, 8.11], "Hf24": [2.27, 5.64, 0.91], "Hf29": [5.59, 1.5, 4.02], "Hf33": [6.58, 3.99, 5.77], "Hf35": [8.09, 6.78, 5.07], "O39": [9.71, 5.88, 4.14], "O40": [0.99, 7.7, 4.84], "O44": [8.81, 8.48, 4.03], "O45": [1.0, 2.37, 4.85], "O46": [3.94, 3.2, 9.61], "O47": [6.03, 7.66, 7.65], "O49": [6.54, 4.91, 9.48], "O52": [0.0, 6.76, 7.77], "O53": [10.61, -0.3, 9.09], "O58": [9.22, 2.52, 3.65], "O59": [3.61, 1.76, 5.14], "O60": [0.13, 3.98, 8.46], "O61": [5.46, 3.47, 3.96], "O62": [5.44, 10.68, 4.59], "O64": [0.18, 5.49, 0.7], "O67": [5.04, 5.35, 5.7], "O68": [10.15, 1.35, 6.9], "O69": [9.06, 3.42, 6.08], "O70": [6.43, 8.16, 5.14], "O74": [12.0, 4.89, 5.42], "O78": [8.57, 7.84, 6.93], "O80": [3.02, 4.16, 4.49], "O81": [3.53, 8.81, 5.6], "O83": [7.56, 5.56, 6.61], "O85": [3.64, 4.54, 1.92], "O86": [3.79, 6.82, 4.19], "O88": [6.95, 5.54, 4.02], "O89": [6.0, 3.61, 0.7], "O90": [4.06, 8.83, 2.14], "O91": [2.68, 3.32, 6.98], "O92": [8.99, 4.89, 8.75], "O94": [10.05, 9.94, 0.22], "O97": [1.4, 9.03, 8.16], "O99": [5.75, 3.24, 7.37], "O100": [10.65, 9.65, 6.29], "O101": [1.67, 11.0, 5.63], "O102": [6.96, 1.98, 5.37], "O105": [8.22, 6.74, 1.58], "O107": [10.88, 4.14, 2.58], "Cr108": [2.5, 3.02, 5.4]}}, {"charge": "+1", "unpaired_electrons": 1, "carriers": "on or beside the defect", "lowest_of_the_charges_tried_at_fermi_levels": "above 0.79 eV and below 1.98 eV", "formation_energy_in_r2scan_ev": 3.74, "correction_included_in_hse06_ev": -0.11, "bonds_of_the_added_Cr": "O at 1.56, O at 1.68, O at 1.81, O at 1.91, O at 2.06 Å", "atoms_with_most_spin": [{"atom": "Cr108", "spin": 1.06}, {"atom": "O80", "spin": -0.14, "from_the_added_atom_angstrom": 1.6, "bonds": "Cr at 1.56, Hf at 2.37 Å"}], "unpaired_electrons_tried_in_either_method": [1], "starts": {"HSE06": 1, "r²SCAN": 13}, "largest_force_ev_per_angstrom": 0.014, "relaxed_positions_of_atoms_that_moved_over_0.15_angstrom": {"Hf1": [4.94, 5.34, 3.45], "Hf3": [10.62, 9.33, 4.37], "Hf7": [6.06, 2.93, 9.25], "Hf8": [9.72, 2.9, 8.19], "Hf10": [10.45, 3.95, 4.52], "Hf12": [7.09, 9.66, 3.83], "Hf13": [7.54, 6.4, 8.45], "Hf14": [4.12, 2.81, 0.76], "Hf16": [4.71, 7.22, 6.15], "Hf17": [10.0, 5.9, 1.97], "Hf18": [1.28, 6.42, 6.29], "Hf22": [10.28, 8.85, 8.11], "Hf24": [2.28, 5.62, 0.88], "Hf26": [3.74, 10.82, 5.84], "Hf29": [5.49, 1.51, 4.07], "Hf33": [6.63, 3.98, 5.75], "O39": [9.78, 5.87, 4.16], "O40": [1.01, 7.69, 4.86], "O41": [0.51, 7.66, 10.14], "O44": [8.84, 8.49, 4.02], "O45": [0.94, 2.33, 4.81], "O46": [3.96, 3.2, 9.6], "O47": [6.04, 7.64, 7.64], "O49": [6.56, 4.91, 9.49], "O52": [0.02, 6.75, 7.74], "O53": [10.58, -0.29, 9.07], "O58": [9.19, 2.53, 3.62], "O59": [3.65, 1.71, 5.15], "O60": [0.15, 4.0, 8.38], "O61": [5.56, 3.48, 3.92], "O62": [5.45, 10.62, 4.59], "O64": [0.18, 5.47, 0.68], "O67": [5.08, 5.36, 5.68], "O68": [10.14, 1.33, 6.88], "O69": [9.07, 3.39, 6.04], "O70": [6.46, 8.15, 5.15], "O71": [6.57, 7.26, 10.4], "O74": [12.14, 4.82, 5.34], "O78": [8.59, 7.84, 6.92], "O80": [3.1, 4.11, 4.31], "O81": [3.56, 8.83, 5.57], "O83": [7.62, 5.56, 6.59], "O85": [3.67, 4.54, 1.85], "O86": [3.79, 6.81, 4.18], "O87": [0.96, 1.63, 8.98], "O88": [6.97, 5.57, 4.0], "O89": [6.03, 3.6, 0.69], "O90": [4.04, 8.83, 2.12], "O91": [2.72, 3.27, 7.02], "O92": [9.02, 4.85, 8.75], "O94": [10.06, 9.91, 0.2], "O97": [1.4, 9.04, 8.18], "O99": [5.82, 3.29, 7.38], "O100": [10.65, 9.65, 6.31], "O101": [1.65, 10.93, 5.62], "O102": [6.92, 1.95, 5.39], "O105": [8.22, 6.74, 1.59], "O107": [10.88, 4.12, 2.55], "Cr108": [2.45, 3.17, 5.37]}}, {"charge": "0", "unpaired_electrons": 2, "carriers": "on or beside the defect", "formation_energy_in_r2scan_ev": 5.41, "bonds_of_the_added_Cr": "O at 1.67, O at 1.74, O at 1.86, O at 1.99, O at 2.05 Å", "atoms_with_most_spin": [{"atom": "Cr108", "spin": 1.88}], "unpaired_electrons_tried_in_either_method": [0, 2], "starts": {"HSE06": 2, "r²SCAN": 12}, "largest_force_ev_per_angstrom": 0.045, "relaxed_positions_of_atoms_that_moved_over_0.15_angstrom": {"Hf1": [4.85, 5.28, 3.5], "Hf3": [10.64, 9.32, 4.38], "Hf7": [6.08, 2.92, 9.26], "Hf8": [9.75, 2.88, 8.21], "Hf10": [10.43, 3.93, 4.5], "Hf12": [7.11, 9.67, 3.84], "Hf13": [7.56, 6.39, 8.46], "Hf14": [4.12, 2.81, 0.75], "Hf16": [4.73, 7.23, 6.15], "Hf18": [1.32, 6.38, 6.28], "Hf22": [10.3, 8.85, 8.12], "Hf24": [2.28, 5.61, 0.88], "Hf26": [3.75, 10.85, 5.84], "Hf29": [5.48, 1.52, 4.08], "Hf33": [6.66, 3.97, 5.76], "O39": [9.77, 5.86, 4.12], "O40": [1.04, 7.68, 4.88], "O41": [0.52, 7.66, 10.14], "O44": [8.86, 8.48, 4.02], "O45": [0.9, 2.33, 4.77], "O46": [3.98, 3.2, 9.61], "O47": [6.07, 7.64, 7.66], "O49": [6.56, 4.92, 9.51], "O52": [0.07, 6.76, 7.74], "O53": [10.59, -0.27, 9.08], "O58": [9.16, 2.51, 3.6], "O59": [3.7, 1.71, 5.13], "O60": [0.15, 4.01, 8.37], "O61": [5.66, 3.47, 3.92], "O62": [5.46, 10.61, 4.59], "O64": [0.19, 5.46, 0.67], "O67": [5.1, 5.37, 5.72], "O68": [10.14, 1.34, 6.87], "O69": [9.04, 3.39, 6.01], "O70": [6.49, 8.17, 5.18], "O71": [6.56, 7.26, 10.41], "O74": [12.06, 4.81, 5.34], "O78": [8.63, 7.84, 6.93], "O80": [3.11, 4.33, 4.3], "O81": [3.55, 8.86, 5.61], "O83": [7.65, 5.56, 6.6], "O85": [3.68, 4.53, 1.81], "O86": [3.91, 6.92, 4.19], "O87": [0.94, 1.65, 8.96], "O88": [6.95, 5.6, 4.02], "O89": [6.04, 3.58, 0.7], "O91": [2.75, 3.38, 7.05], "O92": [9.03, 4.84, 8.76], "O94": [10.07, 9.9, 0.21], "O97": [1.41, 9.07, 8.21], "O99": [5.86, 3.3, 7.41], "O100": [10.67, 9.66, 6.32], "O101": [1.66, 10.95, 5.62], "O102": [6.91, 1.92, 5.44], "O105": [8.22, 6.73, 1.6], "O107": [10.87, 4.11, 2.52], "Cr108": [2.42, 3.23, 5.35]}}, {"charge": "−1", "unpaired_electrons": 3, "carriers": "on or beside the defect", "lowest_of_the_charges_tried_at_fermi_levels": "above 1.98 eV and below 3.67 eV", "formation_energy_in_r2scan_ev": 6.86, "correction_included_in_hse06_ev": 0.28, "bonds_of_the_added_Cr": "O at 1.94, O at 1.97, O at 2.03, O at 2.04, O at 2.11, O at 2.24 Å", "atoms_with_most_spin": [{"atom": "Cr108", "spin": 2.85}], "unpaired_electrons_tried_in_either_method": [1, 3], "starts": {"HSE06": 3, "r²SCAN": 17}, "largest_force_ev_per_angstrom": 0.015, "relaxed_positions_of_atoms_that_moved_over_0.15_angstrom": {"Hf1": [4.86, 5.23, 3.31], "Hf7": [5.88, 2.87, 9.41], "Hf33": [6.39, 3.89, 5.97], "O59": [3.96, 1.68, 5.49], "O61": [4.38, 3.23, 3.48], "O67": [4.55, 4.82, 5.51], "O83": [6.85, 5.76, 6.58], "O85": [3.47, 4.73, 1.78], "O89": [5.89, 3.62, 0.85], "O99": [5.62, 3.02, 7.51], "O102": [6.85, 2.32, 4.81]}}, {"charge": "−2", "unpaired_electrons": 4, "carriers": "on or beside the defect", "lowest_of_the_charges_tried_at_fermi_levels": "above 3.67 eV", "formation_energy_in_r2scan_ev": 10.08, "correction_included_in_hse06_ev": 0.71, "bonds_of_the_added_Cr": "O at 2.01, O at 2.03, O at 2.05, O at 2.15 Å", "atoms_with_most_spin": [{"atom": "Cr108", "spin": 3.73}], "unpaired_electrons_tried_in_either_method": [0, 2, 4], "starts": {"HSE06": 2, "r²SCAN": 15}, "largest_force_ev_per_angstrom": 0.022, "relaxed_positions_of_atoms_that_moved_over_0.15_angstrom": {"Hf1": [5.04, 5.35, 3.38], "Hf7": [5.93, 2.9, 9.24], "Hf10": [10.69, 4.14, 4.32], "Hf14": [4.0, 2.79, 0.82], "Hf35": [8.39, 6.6, 5.17], "O39": [9.5, 5.73, 3.66], "O45": [0.9, 2.32, 4.8], "O46": [3.88, 3.15, 9.6], "O49": [6.45, 4.9, 9.4], "O58": [9.29, 2.62, 3.66], "O59": [3.82, 1.64, 5.27], "O61": [5.39, 3.43, 3.89], "O67": [4.77, 5.17, 5.6], "O69": [8.69, 3.4, 6.15], "O70": [6.63, 8.1, 5.17], "O74": [10.44, 5.58, 5.84], "O78": [8.62, 7.77, 7.02], "O80": [1.44, 4.83, 4.66], "O83": [7.27, 5.62, 6.63], "O85": [3.59, 4.53, 1.98], "O88": [6.95, 5.51, 4.12], "O89": [5.91, 3.62, 0.69], "O91": [2.17, 4.22, 7.06], "O94": [10.08, 9.91, 0.13], "O99": [5.68, 3.19, 7.37], "O102": [6.9, 1.93, 5.34], "Cr108": [2.64, 3.3, 5.18]}}]}